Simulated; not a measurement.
{"step": "PhEt* + O* → cyclo[C(CHCH3)CHCHCHCHCH]* + OH*", "abbreviations": {"PhEt": "ethylbenzene, C8H10"}, "face": "Mo(110)", "about": "Part of a network of reactions for the thermal atomic layer deposition of Mo on itself. The slab was cut from the crystal at rev-vdW-DF2's lattice (a = 3.149 Å), and is 6.7 Å thick, with its lowest 50% of atoms held. In rev-vdW-DF2's tests of this slab with Cl, CO and an adatom, a finer k-mesh than the energies' moved an energy of adsorption by up to 0.03 eV (1.5%), a wider cell (where the site was the same) by 0.02 eV (0.8%), and more held layers by 0.02 eV (0.9%), where the percentages are of those energies' mean size. ", "method": "Plane-wave PAW DFT in our DFT code. rev-vdW-DF2 made the structures and vibrations, from starts that learned potentials proposed, and r²SCAN+rVV10, optB88-vdW and RPBE are single points on those structures. optB88-vdW is close kin to rev-vdW-DF2, so their agreement shows little, and RPBE has no dispersion, so it binds large fragments too weakly. A star marks what is adsorbed. Each fragment is alone in its cell on a clean face, where a film that grows is crowded and rough. Energies are electronic, with no zero-point energy unless they say so. The slab is Mo64, with its lowest 32 atoms held, in a cell of 1.12 nm² by 25 Å, with a dipole correction. Its k-mesh is 2×2 shifted for structures and 3×3 for energies, which are extrapolated from a Gaussian smearing of 0.2 eV. Each energy had a search for lower electronic states. rev-vdW-DF2's also tested for a magnet, and the other methods have spin only where it found one. Wavenumbers are with the slab held still, so by the reduced mass the stretch of a bond to one of its atoms is too low, by up to about half where that atom is much the lighter. Reactants and products are each at their lowest found, and apart, from runs that aren't among those timed here. Atoms count as bonded within 1.22 times the sum of their covalent radii plus 0.1 Å, and hollows of different stacking aren't told apart.", "search": "The learned potential PET-MAD began 18 scans and 40 guesses with the bonds half made, and refined the lowest, which it also tried at 24 other places. Another learned potential climbed from 32 copies of the lowest tops. DFT tried 4 of the lowest paths, and a lower one may exist. Moves between sites and conformers are taken to be faster than the step. One calculator jumped between all these structures, which is the likely cause of any warning on its trajectory's energy.", "known_errors": ["Against 15 barriers of small molecules on Ru, Rh, Ir and NiAl, derived from measurements (three are those of functionals that match molecular beams, one of them RPBE), the mean absolute error was 0.41 eV (46% of the mean size) in rev-vdW-DF2, 0.50 (55%) in r²SCAN+rVV10, 0.35 (39%) in optB88-vdW and 0.16 (18%) in RPBE. On average rev-vdW-DF2 put the 7 from the gas 0.56 eV (77%) too low, the 5 splittings on the surface 0.29 eV (31%) too low and the 3 recombinations 0.28 eV (22%) too high. In rev-vdW-DF2, 29 differences between them of over 0.2 eV (0.87 on average) were 58% off, and 86% had the right sign. So rev-vdW-DF2 missed our pass mark (0.2 eV and 25%, with differences under 50% off and 85% right in sign). RPBE met it. Trends between faces are barely tested. No measured case had a halogen, a precursor or a large ligand, or was on Mo or a silicide.", "A random 162 steps were searched again on PET-MAD alone, about three times as hard and from another seed. In rev-vdW-DF2 its top was over 0.1 eV lower (about 14% of a typical barrier) in 24, and that much higher in 11. Only 10 of the lower ones were converged saddles that lead to the products, and those were at most 0.5 eV lower.", "As a test of the program alone, VASP made r²SCAN+rVV10 single points on the same structures for 1099 steps of smaller fragments without spin. Its barriers differed from our DFT code's by a mean 0.004 eV (0.6% of their mean size), and by at most 0.03."], "outcome": "The top is a saddle that was converged on DFT's forces, with a negative curvature along its mode. DFT relaxations from its two sides gave the structures before and after it. Those could stop at 0.05 eV/Å, so either may be a shelf and no true minimum.", "top_above_the_reactants_eV": {"rev-vdW-DF2": 1.22, "r²SCAN+rVV10": 1.23, "optB88-vdW": 1.3, "RPBE": 1.5, "range": "0.28 eV, 21% of their mean size (0.08 eV without RPBE)"}, "reaction_energy_eV": {"rev-vdW-DF2": 0.41, "r²SCAN+rVV10": 0.32, "optB88-vdW": 0.53, "RPBE": 0.8, "range": "0.48 eV, 93% of their mean size (0.21 eV without RPBE)", "signs": "agree"}, "rates": {"about": "By transition-state theory, at kT/h over the highest in free energy of the top and the two sides, with no tunnelling, diffusion or count of equivalent paths. Where two fragments meet, a constant is per site, and is to be multiplied by both coverages. The adsorbate's atoms vibrate harmonically on a rigid slab, with imaginary modes and those under 50 cm⁻¹ raised to that, which understates the entropy of what is loosely bound.", "°C": [200, 300, 400], "forward": {"rev-vdW-DF2_zero_point_change_to_the_top_eV": -0.13, "rev-vdW-DF2_prefactor_over_the_top_at_300_°C_per_s": "9.8e+11", "log10_rate_constant_per_s": {"rev-vdW-DF2": [0.4, 2.4, 3.9], "r²SCAN+rVV10": [0.3, 2.4, 3.8], "optB88-vdW": [-0.5, 1.7, 3.3], "RPBE": [-2.6, 0.0, 1.8], "range": [3.0, 2.4, 2.1], "range_without_RPBE": [0.9, 0.7, 0.6]}}, "backward": {"rev-vdW-DF2_zero_point_change_to_the_top_eV": -0.08, "rev-vdW-DF2_prefactor_over_the_top_at_300_°C_per_s": "7.9e+12", "log10_rate_constant_per_s": {"rev-vdW-DF2": [5.2, 6.5, 7.5], "r²SCAN+rVV10": [4.1, 5.6, 6.7], "optB88-vdW": [5.5, 6.8, 7.7], "RPBE": [6.3, 7.5, 8.3], "range": [2.2, 1.9, 1.6], "range_without_RPBE": [1.4, 1.2, 1.0]}}}, "in_rev-vdW-DF2": {"apart": {"PhEt*": "C to 1 Mo (×3); C to 3 Mo; C to 2 Mo (×2)", "O*": "O to 3 Mo", "cyclo[C(CHCH3)CHCHCHCHCH]*": "H to 1 Mo; C to 2 Mo (×3); C to 1 Mo (×4)", "OH*": "O to 3 Mo"}, "along_the_path": {"before": {"eV_against_the_top_on_the_structures_mesh": -1.08, "parting_C5–H7_Å": 1.1, "forming_H7–O19_Å": 2.46, "bonded": "C to 1 Mo (×3); C to 2 Mo; C to 3 Mo; O to 3 Mo"}, "top": {"eV_against_the_top_on_the_structures_mesh": 0.0, "parting_C5–H7_Å": 1.48, "forming_H7–O19_Å": 1.2, "bonded": "C to 1 Mo (×5); H to 1 Mo; C to 2 Mo (×2); O to 3 Mo"}, "after": {"eV_against_the_top_on_the_structures_mesh": -0.31, "parting_C5–H7_Å": 2.4, "forming_H7–O19_Å": 0.98, "bonded": "C to 1 Mo (×5); C to 2 Mo (×2); O to 2 Mo"}}, "at_the_top": {"bonds_to_the_slab_Å": {"C5–Mo(s)": [2.47], "H7–Mo(s)": [1.98], "C8–Mo(s)": [2.58], "C9–Mo(s)": [2.21], "C11–Mo(s)": [2.57, 2.6], "C13–Mo(s)": [2.23], "C15–Mo(s)": [2.49, 2.55], "C17–Mo(s)": [2.21], "O19–Mo(s)": [2.07, 2.08, 2.32]}, "own_bonds_Å": {"C1–C5": 1.53, "C5–C8": 1.49, "C8–C9": 1.46, "C9–C11": 1.46, "C11–C13": 1.43, "C13–C15": 1.46, "C8–C17": 1.44, "C15–C17": 1.46, "H7–O19": 1.2}, "bader_charge_e": -1.88, "bader_charges_e": {"C1": 0.02, "C5": -0.27, "C8": -0.11, "C9": -0.2, "C11": -0.17, "C13": -0.18, "C15": -0.26, "C17": -0.19, "O19": -1.13}, "work_function_eV": {"clean": 4.84, "with_it": 4.01}, "d_band_centre_of_the_bonded_atoms_when_clean_eV": -0.21, "largest_move_of_a_slab_atom_Å": 0.16, "wavenumbers_cm-1": "1221i 66 110 144 184 231 235 254 257 274 311 355 423 445 485 498 523 550 565 609 661 677 717 743 822 838 855 900 945 949 975 1035 1041 1060 1096 1108 1152 1222 1270 1286 1328 1342 1358 1374 1390 1429 1437 1600 2809 2892 2901 2953 3004 3025 3051 3069 3082", "structure_Å": "C1 0.00 0.00 3.42; H2 0.13 0.54 4.37; H3 0.96 0.01 2.88; H4 -0.21 -1.05 3.65; C5 -1.13 0.61 2.58; H6 -2.10 0.49 3.10; H7 -1.46 -0.67 1.92; C8 -0.98 2.06 2.26; C9 0.34 2.69 2.29; H10 1.16 2.15 2.77; C11 0.44 4.14 2.26; H12 1.38 4.57 2.61; C13 -0.72 4.98 2.26; H14 -0.69 5.96 2.74; C15 -2.00 4.33 2.01; H16 -2.90 4.94 2.28; C17 -2.15 2.90 2.25; H18 -3.08 2.52 2.69; O19 -1.63 -1.73 1.39; Mo(s) -1.23 0.20 0.15; Mo(s) -2.17 2.70 0.05; Mo(s) 0.61 2.70 0.10; Mo(s) -0.35 5.25 0.07; Mo(s) -3.15 5.30 0.02; Mo(s) -3.10 -2.38 0.07; Mo(s) -0.26 -2.50 0.04"}}, "run_times": ["a search for a fragment's poses with the learned potential PET-MAD (82 atoms): 211 s on 16 vCPUs (AMD EPYC).", "a search for a step's saddles with the learned potential PET-MAD (83 atoms): 1,634 s on 16 vCPUs (AMD EPYC).", "rev-vdW-DF2 search for a saddle and its ends in our DFT code, with the learned potential PET-MAD choosing the steps, 2 runs (83 atoms): 516 to 1,147 s each on 16 vCPUs (AMD EPYC).", "rev-vdW-DF2 relaxation of a slab in our DFT code (64 atoms): 29 s on 16 vCPUs (AMD EPYC).", "rev-vdW-DF2 single point on a slab in our DFT code, with a search for lower electronic states, 3 runs (64 to 83 atoms): 20 to 428 s each on 16 vCPUs (AMD EPYC).", "r²SCAN+rVV10 single point on a slab in our DFT code, with a search for lower electronic states, 2 runs (64 to 83 atoms): 166 to 225 s each on 16 vCPUs (AMD EPYC).", "optB88-vdW single point on a slab in our DFT code, with a search for lower electronic states, 2 runs (64 to 83 atoms): 41 to 80 s each on 16 vCPUs (AMD EPYC).", "RPBE single point on a slab in our DFT code, with a search for lower electronic states, 2 runs (64 to 83 atoms): 45 to 62 s each on 16 vCPUs (AMD EPYC).", "searches for saddles and their ends with a learned potential, and not DFT (83 atoms): 18 s on one shared H100.", "rev-vdW-DF2 force constants of an adsorbate by finite differences in our DFT code, 4 runs (83 atoms): 638 to 766 s each on 16 vCPUs (AMD EPYC)."]}